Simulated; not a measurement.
{"defect": "a dangling bond on Ga, backed by three N", "place": "0.6 Å into the GaN from interface 1, GaN(1-100) under Si₃N₄", "stack": "Si₃N₄ on GaN(1-100)", "series": ["the dangling bonds of one stack, in a stack of Si₃N₄ on GaN(1-100)"], "model": "The clean cell has 298 atoms and is 12.7 × 10.4 Å in the plane. It repeats 13 Å of GaN and 11 Å of amorphous Si₃N₄, with no vacuum. In the plane the GaN has r²SCAN's lattice constant (a = 3.184 Å). The film is one small, fully bonded network of about 2.8 g/cm³, which stands in for the glass. 10% of its atoms are H, which its band edges and permittivity leave out. Each face has seven Ga–N and seven N–Si bonds to the film. In r²SCAN the highest filled level, which lies mostly on N in the film, is 0.8 eV over the channel's valence edge. One H bridges Ga and Si. The cell is one of 48 networks that were annealed by switching bonds under a model of springs, with 18 H atoms on chosen sorts of site. The learned potential PET-MAD relaxed the lowest, and r²SCAN chose among eight for a low energy, a clean gap, a small field in the channel and a usual density. The cell was aged until 47 anneals and pushes with PET-MAD proposed nothing that r²SCAN put 0.01 eV lower. r²SCAN then relaxed its atoms and its period. A real interface has many local structures, and this is only one.", "method": "Plane-wave PAW DFT in our DFT code, with waves that fade out about a cutoff of 510 eV and end at 561, the one k-point (¼, ¼, ¼) and 0.01 eV of Gaussian smearing. The meta-GGA r²SCAN and the screened hybrid HSE06 each relaxed all the atoms, at a fixed lattice. The learned potential PET-MAD, which knows no charge, relaxed 12 starts near this site and proposed 4 forms. Rough neutral single points, and then the relaxed states' orbitals, suggested which charges could be stable with the Fermi level between about 0.0 and 4.8 eV on HSE06's scale below. No charge past ±4 was tried, nor past ±2 in a cell that differs from the clean one only by an O atom or an added H. r²SCAN relaxed the likeliest forms, and some that were built by rule, with the charge +1, 0 or −1. HSE06 relaxed the lowest of them and further starts, with the charge +1, 0 or −1. Each charge's lowest state was then solved again, in every functional, with a free spin and a search for lower electronic states. A charge counts only if it stays at the defect. Its periodic images are removed by this study's own solution of Komsa and Pasquarello's model, with a Gaussian charge and a fitted dipole between layers of calculated permittivity, lined up at the far atoms. As a check, HSE06 relaxed each state again in a cell of twice the area, without that search. A layer's band edges are calculated apart, in the same functional on a k-mesh, and lined up by the potential at its inner atoms. They are the bulk material's, and lack a thin layer's confinement, though a monolayer's are those of the lone sheet. A crystal's have r²SCAN's shift from spin–orbit coupling, which nothing else has, and a glass's lie in the tails of its bands. No energy has vibrations or temperature.", "known_errors": "Against 10 measured levels of dangling bonds at Si and SiC under SiO₂, HSE06 was 0.58 eV off on average (28% of the gap). That failed our check, as it did no better between like cases than predicting no change. On Si its +1/0 levels were on average 0.31 eV too low (28%), and its 0/−1 levels 0.13 eV too high (12%). On SiC those of a C adatom over a second-layer C, which may not be the measured centre, were 2.01 eV too high (62%). On the hollow site, which was tried afterwards, its +1/0 level was 0.43 eV too low (13%), and its 0/−1 level 0.92 eV too high (28%). Against 46 measured levels of main-group defects in bulk crystals, placed in the middle of such stacks' channels, HSE06 gave a value for 43, and was 0.13 eV off on average (7% of the gap). That missed our marks, but beat predicting no change between like cases. Against 24 measured levels of transition metals placed likewise, HSE06 was 0.18 eV off on average (13% of the gap). That passed our check. Against 9 measured levels in insulators, which are less surely assigned, HSE06 gave a value for 7, and was 0.54 eV off on average (8% of the insulator's calculated gap), mostly too low. That missed our marks, but beat predicting no change between like cases. Against 36 measured valence offsets at insulators, HSE06 was 0.73 eV off on average (36% of their size), mostly too low. That missed our marks, but beat predicting no change between like cases. HSE06's isotropic hyperfine couplings were a median of 22% from 9 measured ones. That missed our marks, but beat predicting no change between like cases. At the nitride's K centre (a dangling bond on Si with three N behind it), HSE06 had the neutral's spin on that Si, as measured, at 6 of 6 sites, and the measured negative U at 2 of 6 sites (with no value at 1). The mean of its two levels was 1.22 eV too low (27% of the gap). This is no independent check. A 4×4 k-mesh moved r²SCAN's formation energies of seven defects by up to 0.03 eV (about 1%) in a stack on Si that is 12 Å wide, and a Si vacancy's by 0.18 eV (about 5%) in one of 11 Å. The search for forms had one round unless the method says two, and it can miss a lower one, above all in a glass. After one round, a harder search put some charge over 0.1 eV lower in r²SCAN in 18 of 70 random defects, by 0.55 eV on average (19% of those formation energies) and up to 1.3. After two, a third round did so in 8 of 50 others, by 0.47 eV on average (23% of those formation energies) and up to 1.0. A state with fewer than two unpaired electrons had our DFT code's light search for lower electronic states, and its standard one lowered none of 180 such states. In 139 defects, VASP's r²SCAN levels on the same structures differed by 0.02 eV on average (0.8% of the first layer's HSE06 gap).", "notes": ["It was made by taking an H atom off, so its formation energy counts from the passivated site.", "In HSE06 the valence band of amorphous Si₃N₄ reaches into the gap of GaN, to 0.68 eV, so a level or a Fermi level under that lies in that band.", "At a level outside the gap of GaN, one of the two charges would in time give its carrier to those bands. It stays at the defect here, since this thin cell's gap is wider or its own atoms hold it."], "conventions": "Edges, levels and orbitals count from each functional's own valence edge of GaN, where that layer comes nearest to the defect. A formation energy has the Fermi level there, and exchanges atoms with H₂ molecules. Atoms keep their numbers in the clean stack. The near atoms' places count from the defect's centre, with z across the layers. Each is at its periodic image nearest that, so a bond may cross the cell's edge. An IAO charge is an atom's charge in our DFT code's intrinsic atomic orbitals. A distortion includes any shift of whole layers against each other, which so small a cell can exaggerate.", "the_site_in_the_clean_stack_in_HSE06": {"atoms": [{"atom": "H161", "bonds_angstrom": ["Ga 1.537"], "iao_charge": -0.13}, {"atom": "Ga145", "bonds_angstrom": ["H 1.537", "N 1.967", "N 1.979", "N 1.996"], "bond_angles_degrees": [97.3, 103.1, 105.2, 109.0, 112.6, 129.7], "iao_charge": 0.65}]}, "band_edges_eV": {"HSE06": {"GaN": {"valence": 0.0, "conduction": 3.21}, "amorphous Si₃N₄": {"valence": 0.68, "conduction": 5.13}}, "HISS": {"GaN": {"valence": 0.0, "conduction": 4.06}, "amorphous Si₃N₄": {"valence": 0.62, "conduction": 5.9}}, "TASK": {"GaN": {"valence": 0.0, "conduction": 3.11}, "amorphous Si₃N₄": {"valence": 0.78, "conduction": 5.29}}, "r²SCAN": {"GaN": {"valence": 0.0, "conduction": 2.36}, "amorphous Si₃N₄": {"valence": 0.74, "conduction": 4.3}}, "G₀W₀ from HSE06, in the bulk crystal, on HSE06's scale, with no like correction to the defect's levels": {"known_error": "G₀W₀'s edges aren't shown to be better than the hybrids'. It has no vertex terms or vibrations, its gap of Si is 1.41 eV, or 26% over the 1.12 measured at room temperature, and a start from r²SCAN made seven crystals' gaps 6 to 15% narrower.", "GaN": {"valence": -0.8, "conduction": 3.11}}}, "lowest held charges as the Fermi level rises through the gap of GaN": {"HSE06": ["+1", "0"], "HISS": ["+1", "0"], "TASK": ["+1", "0"], "r²SCAN": ["+1"]}, "charge_transition_levels": [{"charges": "+1/0", "eV": {"HSE06": 3.06, "HISS": 3.48, "TASK": 2.7, "r²SCAN": 2.44}, "against GaN": {"in the gap": ["HSE06", "HISS", "TASK"], "over the conduction edge": ["r²SCAN"]}, "in_HSE06": {"both_charges_can_be_the_lowest": true, "mass_weighted_distortion_angstrom_root_u": 3.0, "from the edges of GaN, eV": {"over_valence": 3.06, "under_conduction": 0.15}, "from the edges of amorphous Si₃N₄, eV": {"over_valence": 2.38, "under_conduction": 2.07}, "at the fixed atoms of charge 0": {"vertical_level_eV": 2.11, "relaxation_energy_eV": 0.95}, "eV in a cell of twice the area": 3.07}}, {"charges": "0/−1", "eV": {"HSE06": 3.59, "HISS": 4.19, "TASK": 3.34, "r²SCAN": 3.01}, "against GaN": {"over the conduction edge": ["HSE06", "HISS", "TASK", "r²SCAN"]}, "in_HSE06": {"both_charges_can_be_the_lowest": true, "mass_weighted_distortion_angstrom_root_u": 3.6, "note": "The two charges differ in their bonds, so the distortion and any relaxation energy include that rebonding, which may have a barrier.", "from the edges of GaN, eV": {"over_valence": 3.59, "under_conduction": -0.38}, "from the edges of amorphous Si₃N₄, eV": {"over_valence": 2.91, "under_conduction": 1.54}, "at the fixed atoms of charge −1": {"vertical_level_eV": 2.32, "relaxation_energy_eV": 1.27}, "eV in a cell of twice the area": 3.55}}], "U = E(q+1) + E(q−1) − 2E(q), in eV, by q": {"0": {"HSE06": 0.53, "HISS": 0.72, "TASK": 0.64, "r²SCAN": 0.56}}, "charge_states": [{"charge": "+1", "formation_energy_eV": {"HSE06": -2.32, "HISS": -2.59, "r²SCAN": -1.74}, "in_HSE06": {"net_spin_moment_mu_B": 0, "atoms": [{"atom": "Ga145", "bonds_angstrom": {"N132": 1.887, "N146": 1.93, "N144": 1.932}, "bond_angles_degrees": [109.6, 111.9, 114.8], "iao_charge": 0.91, "iao_charge_in_the_clean_stack": 0.65}], "largest_move_of_a_host_atom_angstrom": {"within 5 Å": 0.22, "beyond": 0.16}, "included_correction_for_periodic_images_eV": 0.12, "near_atoms_angstrom": {"Ga145": [0.12, 0.02, -0.18], "N144": [-1.51, -0.64, -0.98], "N146": [0.12, 1.95, -0.03], "N132": [1.71, -0.54, -1.04], "N273": [1.1, -1.62, 1.65], "Si212": [0.09, 2.54, 1.67], "Ga131": [1.49, -2.51, -1.13], "Si206": [-0.15, -2.82, 1.4], "Ga157": [-3.18, -0.06, -0.15], "Ga141": [-1.58, 2.6, -0.98], "N183": [-1.37, 1.85, 2.25], "Ga122": [-1.58, 0.07, -2.87], "Ga143": [-1.72, -2.6, -1.06], "N148": [-0.11, -3.29, -0.24], "Ga129": [1.67, 2.68, -0.99], "Ga113": [1.62, 0.12, -2.89], "H184": [-1.38, 1.05, 2.87]}}, "change of HSE06's formation energy in a cell of twice the area, eV": -0.01}, {"charge": "0", "formation_energy_eV": {"HSE06": 0.74, "HISS": 0.89, "r²SCAN": 0.7}, "in_HSE06": {"net_spin_moment_mu_B": 1, "atoms": [{"atom": "Ga145", "bonds_angstrom": {"N132": 1.997, "N146": 2.018, "N144": 2.033}, "bond_angles_degrees": [101.5, 107.4, 108.7], "iao_charge": 0.55, "iao_charge_in_the_clean_stack": 0.65}], "largest_move_of_a_host_atom_angstrom": {"within 5 Å": 0.11, "beyond": 0.04}, "hirshfeld_spins": {"Ga145": 0.45, "N144": 0.09, "N273": 0.08}, "hyperfine_couplings_MHz": [{"atom": "Ga145", "isotope": "Ga-69", "isotropic": 3910.0, "principal_values": [3821.9, 3826.4, 4081.5]}, {"atom": "N144", "isotope": "N-14", "isotropic": 54.3, "principal_values": [50.3, 50.4, 62.4]}, {"atom": "N273", "isotope": "N-14", "isotropic": 48.6, "principal_values": [44.8, 44.9, 56.0]}, {"atom": "N146", "isotope": "N-14", "isotropic": 29.3, "principal_values": [26.3, 26.4, 35.2]}], "localised_orbitals": [{"eV": 2.49, "spin": "up", "filling": 1.0, "share_on_the_near_atoms": 0.86, "largest_shares": {"Ga145": 0.42, "N273": 0.1, "N144": 0.1, "N146": 0.07}}, {"eV": 4.35, "spin": "down", "filling": 0.0, "share_on_the_near_atoms": 0.51, "largest_shares": {"Ga145": 0.23, "N144": 0.05, "N273": 0.05, "N146": 0.04}}], "included_correction_for_periodic_images_eV": 0.0, "near_atoms_angstrom": {"Ga145": [0.0, 0.0, 0.0], "N132": [1.65, -0.51, -1.0], "N146": [0.09, 2.01, -0.07], "N144": [-1.6, -0.62, -1.1], "N273": [1.2, -1.7, 1.77], "Si212": [0.08, 2.55, 1.63], "Ga131": [1.48, -2.46, -1.09], "Si206": [-0.13, -2.77, 1.44], "Ga157": [-3.2, -0.05, -0.2], "Ga141": [-1.57, 2.62, -1.0], "H184": [-1.38, 1.0, 2.72], "N183": [-1.38, 1.9, 2.26], "Ga113": [1.59, 0.12, -2.85], "Ga143": [-1.72, -2.56, -1.06], "N148": [-0.12, -3.26, -0.21], "Ga129": [1.64, 2.69, -1.0], "Ga122": [-1.61, 0.09, -2.9]}}, "change of HSE06's formation energy in a cell of twice the area, eV": 0.0}, {"charge": "−1", "formation_energy_eV": {"HSE06": 4.33, "HISS": 5.08, "r²SCAN": 3.71}, "in_HSE06": {"net_spin_moment_mu_B": 0, "atoms": [{"atom": "Ga145", "bonds_angstrom": {"N144": 2.084, "N132": 2.126, "N146": 2.132, "Si206": 2.621}, "bond_angles_degrees": [92.4, 96.4, 97.0, 104.2, 104.2, 154.5], "iao_charge": 0.36, "iao_charge_in_the_clean_stack": 0.65}], "new_bonds_angstrom": {"Ga145–Si206": 2.62}, "largest_move_of_a_host_atom_angstrom": {"within 5 Å": 0.35, "beyond": 0.1}, "localised_orbitals": [{"eV": 2.65, "spin": "both", "filling": 1.0, "share_on_the_near_atoms": 0.82, "largest_shares": {"Ga145": 0.33, "Si206": 0.11, "N273": 0.11, "N144": 0.1}}], "included_correction_for_periodic_images_eV": 0.11, "near_atoms_angstrom": {"Ga145": [-0.15, -0.15, 0.13], "N146": [0.07, 1.96, -0.04], "N132": [1.62, -0.51, -0.98], "N144": [-1.69, -0.61, -1.2], "N273": [1.32, -1.65, 1.86], "Si206": [-0.19, -2.43, 1.42], "Si212": [0.07, 2.55, 1.63], "Ga131": [1.46, -2.45, -1.07], "H184": [-1.38, 0.99, 2.68], "Ga141": [-1.56, 2.61, -0.98], "Ga113": [1.56, 0.12, -2.81], "N148": [-0.13, -3.21, -0.19], "Ga157": [-3.23, -0.04, -0.25], "Ga143": [-1.72, -2.54, -1.06], "Ga129": [1.6, 2.66, -0.97], "N183": [-1.39, 1.92, 2.29], "Ga122": [-1.64, 0.1, -2.94]}}, "change of HSE06's formation energy in a cell of twice the area, eV": -0.03}], "agreement_of_the_functionals": {"formation_energies_of_one_sign": "3 of 3"}, "run_times": ["r²SCAN relaxation in our DFT code, 5 runs (297 to 298 atoms): 88 to 476 s each on 16 vCPUs (AMD EPYC, Intel Xeon).", "search of the defect's forms with the learned potential PET-MAD (297 atoms): 190 s on 16 vCPUs (Intel Xeon).", "r²SCAN single point with a search for lower states in our DFT code, 4 runs (297 to 298 atoms): 146 to 358 s each on 16 vCPUs (AMD EPYC, Intel Xeon).", "r²SCAN rough single points on the proposed forms in our DFT code (297 atoms): 159 s on 16 vCPUs (AMD EPYC).", "HSE06 relaxation in our DFT code (298 atoms): 22 s on one H200.", "HSE06 single point with a search for lower states in our DFT code (298 atoms): 43 s on one H200.", "HSE06 relaxation in our DFT code, 6 runs (297 to 595 atoms): 19 to 85 s each on one H100.", "HSE06 single point with a search for lower states in our DFT code, 6 runs (297 atoms): 785 to 2,146 s each on 32 vCPUs (AMD EPYC, Intel Xeon).", "HISS single point with a search for lower states in our DFT code, 3 runs (297 atoms): 747 to 1,637 s each on 32 vCPUs (AMD EPYC, Intel Xeon).", "HISS single point with a search for lower states in our DFT code (298 atoms): 59 s on one H200.", "TASK single point with a search for lower states in our DFT code, 4 runs (297 to 298 atoms): 153 to 985 s each on 16 vCPUs (AMD EPYC, Intel Xeon).", "HSE06 relaxation in our DFT code (596 atoms): 509 s on 60 vCPUs (AMD EPYC)."]}